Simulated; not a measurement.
{"formula": "Ca2Cu3Zn4", "space_group": "Fmmm", "property": "electric field gradients and quadrupole couplings", "method": {"name": "r²SCAN", "program": "dft", "known_error": "In our tests on 74 crystals, 83 quadrupole couplings of various elements lay typically 10% from the measured ones, and within 25% four times in five, though small ones can be far off."}, "notes": ["The gradients are for atoms at rest. Vzz is the tensor's principal value of largest size. A coupling is the size of eQVzz/h, for the isotope's tabulated quadrupole moment Q (Stone, IAEA, INDC(NDS)-0833, 2021). A site's number counts its element's sites in the structure's order."], "caution": "Some of these results are doubtful; see the notes after them.", "structure": {"cell": {"a": 5.093, "b": 9.103, "c": 13.107}, "sites": [["Ca", "8i", 0, 0, 0.3663], ["Cu", "4a", 0, 0, 0], ["Cu", "8e", 0.25, 0.25, 0], ["Zn", "16m", 0, 0.1708, 0.1608]], "relaxed_in": "r²SCAN", "starting_structure": "a calculated one from the Alexandria database"}, "values": {"sites": {"Ca": {"Vzz_1e21_V_per_m2": -0.25, "asymmetry": 0.35, "isotope": "43Ca", "quadrupole_coupling_size_MHz": 0.248, "highest_NQR_line_MHz": 0.053}, "Cu1": {"Vzz_1e21_V_per_m2": 3.97, "asymmetry": 0.68, "Vzz_axis": "along a", "isotope": "63Cu", "quadrupole_coupling_size_MHz": 21.1, "highest_NQR_line_MHz": 11.3}, "Cu2": {"Vzz_1e21_V_per_m2": 2.52, "asymmetry": 0.61, "Vzz_axis": "at 65° to its shortest bond (to Cu)", "isotope": "63Cu", "quadrupole_coupling_size_MHz": 13.4, "highest_NQR_line_MHz": 7.11}, "Zn": {"Vzz_1e21_V_per_m2": -2.79, "asymmetry": 0.91, "isotope": "67Zn", "quadrupole_coupling_size_MHz": 8.23, "highest_NQR_line_MHz": 2.21}}}, "ground_state": {"method": "r²SCAN", "program": "dft", "energy_above_hull_meV_per_atom": 72, "magnetic_order": "none"}, "notes_on_the_results": {"notes": ["By Löwdin's projections, Cu1's d orbitals hold 9.80 electrons, and dxy + dx²−y² − (dxz + dyz)/2 − dz² is +0.01, with z along the axis of Vzz; Cu2's d orbitals hold 9.79 electrons, and dxy + dx²−y² − (dxz + dyz)/2 − dz² is −0.01, with z along the axis of Vzz. These counts move charge from anions to cations, so they compare only between sites with like neighbours, and to about 0.03 electron. A positive imbalance makes Vzz more positive, but uneven p orbitals, which aren't counted, often outweigh it.", "At Ca and Zn, a coarser mesh of k-points may change the gradient by up to a quarter, or by 0.04 × 10²¹ V/m² where it is small.", "Where the asymmetry is near 1, Vzz's sign and axis say little."]}, "run_times": {"this_property": ["r²SCAN single point with electric field gradients, 2 runs (9 atoms): 20 s (1,280 k-points) and 24 s (2,916 k-points) on 16 vCPUs (AMD EPYC).", "r²SCAN single point (9 atoms, 675 k-points): 37 s on 4 vCPUs (AMD EPYC).", "Together these used 14 vCPU-minutes."]}}